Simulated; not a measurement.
{"formula": "C2H4N8O2Zn", "space_group": "C2/c", "property": "band gap", "method": {"name": "HSE06, without phonons or spin–orbit coupling, but for the values that name the coupling", "program": "dft"}, "notes": ["HSE06's band edges were sought on its k-mesh, at points where the ground state's bands lie at or near their edges, and where its own levels pointed to a narrower gap. So a place that symmetry doesn't fix is usually taken from those bands, and is only rough.", "Coordinates of k are in the reciprocal axes of the conventional cell."], "values": {"band_gap_eV": 5.64, "gap_type": "indirect", "valence_top_at": "zone-boundary point k = (0.5, 0.5, 0)", "conduction_bottom_at": "near k = (0, 0.42, 0)", "least_direct_gap_eV": 5.68, "least_direct_gap_at": "near k = (0, 0.42, 0)", "band_gap_with_spin_orbit_eV": 5.64}, "structure": {"cell": {"a": 10.687, "b": 10.424, "c": 7.486, "beta": 127.69}, "sites": [["Zn", "4e", 0, 0.2138, 0.25], ["C", "8f", 0.0835, 0.4943, 0.3418], ["O", "8f", 0.005, 0.2211, 0.5284], ["N", "8f", 0.1638, 0.3842, 0.4025], ["N", "8f", 0.1755, 0.4093, 0.9759], ["N", "8f", 0.1834, 0.038, 0.8757], ["N", "8f", 0.1906, 0.0848, 0.42], ["H", "8f", 0.0458, 0.1504, 0.6367], ["H", "8f", 0.0771, 0.2686, 0.9779]], "relaxed_in": "r²SCAN+rVV10", "starting_structure": "a measured one from the Crystallography Open Database"}, "ground_state": {"method": "r²SCAN+rVV10", "program": "dft", "energy_above_hull_meV_per_atom": 230, "band_gap_eV": 4.68, "magnetic_order": "none"}, "notes_on_the_results": {"notes": ["Spin–orbit coupling doesn't change the gap in r²SCAN on this structure, and so is taken not to change HSE06's."], "on_the_method": {"known_error": "In our tests on crystals other than halides to which it gave 4 to 6 eV, HSE06 missed 14 measured band gaps by 0.4 eV on average, nearly always too narrow, and 28 edges of absorption by as much, either way."}}, "run_times": {"this_property": ["HSE06 single point with band energies (34 atoms, 16 k-points, bands at 4 k-points): 26 s on 16 vCPUs (AMD EPYC).", "r²SCAN single point (34 atoms, 3×3×3 k-mesh): 11 s on 4 vCPUs (AMD EPYC).", "r²SCAN single point (34 atoms, 5×5×5 k-mesh): 14 s on 16 vCPUs (AMD EPYC).", "r²SCAN single point with band energies, 2 runs (34 atoms, 3×3×3 k-mesh): 13 s (bands at 75 k-points) and 13 s (bands at 33 k-points) on 16 vCPUs (AMD EPYC).", "r²SCAN+SOC single point with band energies (34 atoms, 3×3×3 k-mesh, with a search for the band edges over many further k-points): 16 s on 16 vCPUs (AMD EPYC).", "Together these used 23 vCPU-minutes.", "Of these, the runs added for a study of the band edges with spin–orbit coupling (methods run: r²SCAN, r²SCAN+SOC) used 16 vCPU-minutes.", "A calculation may also rest on runs that weren't added for it."]}}